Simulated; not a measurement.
{"formula": "Na8CeSi6O18", "space_group": "R-3m", "property": "Seebeck coefficient against doping and temperature", "of": {"carriers": "electrons"}, "method": {"name": "Boltzmann equation at a constant relaxation time, on r²SCAN's bands with spin–orbit coupling", "program": "The DFT code and BoltzTraP2 26.3.1", "known_error": "In our only tests with gaps over 1 eV in r²SCAN, on three oxides and TiCoSb, whose gaps reach 2.2 eV, it fell short of all 14 measured coefficients, typically by a third."}, "notes": ["Each mass is that of one parabolic band with as many electrons and the same conductivity or Seebeck coefficient.", "The values without an axis are for grains of all orientations side by side.", "While one sign of carrier conducts, the coefficient depends on how the relaxation time changes with energy, and not on its length. The second set of values has scattering in proportion to the density of states, which in doped crystals missed measurements by more, nearly always falling short, and sometimes had the wrong sign.", "Doping only moves the Fermi level in the static crystal's bands, which is crude at 10²¹ per cm³. Phonon drag and polarons are left out, and whether the crystal can be so doped or so heated isn't calculated.", "The remaining notes are on the crystal's structure and ground state.", "The gap in r²SCAN is typically 20 to 30% too narrow, by our tests."], "caution": "Some of these results are doubtful; see the notes after them.", "structure": {"cell": {"a": 10.471, "c": 13.319}, "sites": [["Na", "6c", 0, 0, 0.2512], ["Na", "9d", 0.5, 0, 0.5], ["Na", "9e", 0.5, 0, 0], ["Ce", "3a", 0, 0, 0], ["Si", "18h", 0.1497, 0.8503, 0.5666], ["O", "18g", 0.2511, 0, 0.5], ["O", "18h", 0.0943, 0.9057, 0.1075], ["O", "18h", 0.1141, 0.8859, 0.675]], "relaxed_in": "r²SCAN", "starting_structure": "a measured one from the Crystallography Open Database"}, "values": {"net_doping_per_cm3": [1e+18, 1e+19, 1e+20, 1e+21], "seebeck_coefficient_microvolt_per_K": {"300 K": [-729, -530, -330, -113], "600 K": [-787, -589, -391, -201], "900 K": [-715, -720, -526, -348]}, "seebeck_coefficient_with_scattering_by_density_of_states_microvolt_per_K": {"300 K": [-730, -532, -332, -116], "600 K": [-991, -793, -598, -437], "900 K": [387, -892, -724, -523]}, "seebeck_coefficient_by_axis_microvolt_per_K": {"a": {"300 K": [null, null, null, null], "600 K": [null, null, null, null], "900 K": [-696, -688, -494, -316]}, "c": {"300 K": [null, null, null, null], "600 K": [null, null, null, null], "900 K": [-798, -863, -667, -464]}}, "conductivity_over_relaxation_time_1e18_per_ohm_m_s": {"300 K": [null, null, null, null], "600 K": [null, null, null, null], "900 K": [2.4e-07, 2.2e-06, 2.2e-05, 0.00023]}, "conductivity_over_relaxation_time_by_axis_1e18_per_ohm_m_s": {"a": {"300 K": [null, null, null, null], "600 K": [null, null, null, null], "900 K": [3e-07, 2.7e-06, 2.7e-05, 0.00027]}, "c": {"300 K": [null, null, null, null], "600 K": [null, null, null, null], "900 K": [1.4e-07, 1.2e-06, 1.3e-05, 0.00015]}}, "fermi_level_above_the_conduction_band_bottom_eV": {"300 K": [-0.22, -0.16, -0.1, -0.03], "600 K": [-0.44, -0.32, -0.2, -0.07], "900 K": [-0.66, -0.48, -0.3, -0.11]}, "conductivity_mass_in_electron_masses": {"300 K": [null, null, null, null], "600 K": [null, null, null, null], "900 K": [130000, 130000, 130000, 120000]}, "seebeck_mass_in_electron_masses": {"300 K": [6.2, 6.2, 6.0, 4.2], "600 K": [4.9, 4.9, 4.8, 4.8], "900 K": [9.1, 9.1, 9.2, 11]}, "highest_power_factor_over_relaxation_time_1e10_W_per_m_K2_s": {"300 K": null, "600 K": null, "900 K": 0.0027}, "doping_at_that_power_factor_per_cm3": {"300 K": null, "600 K": null, "900 K": 1e+21}, "seebeck_coefficient_at_that_power_factor_microvolt_per_K": {"300 K": null, "600 K": null, "900 K": -348}, "gap_of_these_bands_eV": 2.17}, "ground_state": {"method": "r²SCAN", "program": "dft", "energy_above_hull_meV_per_atom": 12, "magnetic_order": "none"}, "notes_on_the_results": {"notes": ["The undoped crystal's own electrons and holes change the coefficient by 10 μV/K or more up to 10¹⁸ per cm³ at 900 K, and the second set's often at heavier doping and lower temperature too. Those values hang on the gap, and on giving electrons and holes the same relaxation time. r²SCAN usually makes a gap too narrow. HSE06 gives these bands a gap of 3.84 eV.", "The electrons are so heavy that they may hop rather than move in bands, which the calculation assumes.", "The bands have a gap of 2.17 eV, against a gap of 2.25 eV without spin–orbit coupling. r²SCAN puts empty f bands too low and filled ones too high, so these results would be unreliable if the narrow f bands of Ce lay near a band edge, which this calculation doesn't tell.", "Within 0.3 eV of their bottom, the conduction bands have minima at Γ (one valley).", "The electrons are so heavy that their band is probably the f band of Ce, so these values are unreliable.", "The sums count the calculated bands' states within 1.2 eV of the band edges, with BoltzTraP2's limit on the Fermi function's argument (fd._FD_XMAX) set to 60. For the second set, our script finds the mean squared velocity at each energy in bins of 0.005 meV, on up to eight randomly shifted k-meshes.", "BoltzTraP2 interpolated the bands from 24 k-points that symmetry leaves distinct, and misses further points near the edges by about 4 meV. As a check, the sums were repeated with those further points in the interpolation, with other random shifts. That changes the given tables of Seebeck coefficients and conductivities by 9% or less, with a coefficient's size taken as at least 86 μV/K and at most 500. Any that it changes by over 10%, or doesn't give, is null, as is an axis's coefficient wherever its conductivity is. So is any mass or power factor that rests on one, or itself changes by over 10%, or whose best doping isn't settled.", "The highest power factor is sought among the dopings of 10¹⁷ to 10²¹ per cm³ that give the coefficient the carriers' own sign, and leave the Fermi level within 0.5 eV of the gap. At 900 K it is still rising at one of those limits."]}, "run_times": {"this_property": ["r²SCAN+SOC single point with band energies, 2 runs (33 atoms, 3×3×3 k-mesh): 29 s (bands at 16 k-points) and 42 s (bands at 40 k-points) on 16 vCPUs (Intel Xeon).", "BoltzTraP2, band interpolation and Boltzmann transport, 2 runs (33 atoms, 23 bands): 15 s (56 irreducible k-points) and 16 s (24 irreducible k-points) on 4 vCPUs (AMD EPYC).", "BoltzTraP2, band interpolation and search for valleys (33 atoms, 23 bands, 24 irreducible k-points): 2 s on 4 vCPUs (AMD EPYC).", "Together these used 21 vCPU-minutes."]}}